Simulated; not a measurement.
{"material": "Ti₂Cu₃ on InGaP₂(110)", "family": "metallic compounds on III–V and II–VI semiconductors", "design": {"semiconductor": "InGaP2", "face": "(110)", "contact": "Ti2Cu3"}, "name": "Ti₂Cu₃ on InGaP₂(110)", "semiconductor": "InGaP2", "semiconductor_face": "(110)", "contact": "Ti2Cu3", "contact_structure": "relaxed from COD 1525232", "contact_space_group": "P4/nmm", "spin": "none, so any magnetic order is left out", "terminating_element": null, "segregated_element": null, "method": "Periodic cells of alternating semiconductor and contact, each with two interfaces and its own orientation of the contact, which takes the strain. The learned potential PET-MAD chose each cell's endings and arrangement. Our DFT code then relaxed all but the semiconductor's middle in r²SCAN (PAW, 480 eV). A barrier joins r²SCAN's Fermi level to the bulk's HSE06 band edges through the electrostatic potential in that middle, with spin–orbit coupling in the valence edge. It and the interface energy are means of the cell's two interfaces. The interface energy is against the bulk semiconductor and the strained contact, whose strain energy is the learned potential's, at the chemical potentials given, which are in the middle of any range that is left free, and against the pure element for any added atoms. That with no reservoir has each cell at the potentials that favour it least, of those that the two crystals allow with the difference between the two mixed elements held as given. A relaxation has settled once its forces are under 0.12 eV/Å and the next step promises under 0.03 eV, or once they are under 0.35 eV/Å and two steps have gained under 0.03 eV.", "check_against_measurements": {"summary": "This method failed its comparison with measurements on such contacts. Against 47 published barriers of cleanly laid contacts on III–V crystals, nearly all pure metals and two on an antimony-covered face, it was 0.30 eV off (root mean square), and 0.19 eV too low on average. The difference between two contacts on one crystal was 0.22 eV off, which is worse than the 0.17 eV of predicting none, though the difference between two semiconductors under one metal did beat that. These compounds, the ordered alloys and interface energies are unchecked. So these values are this method's, and aren't known to be a real contact's.", "properties": {}}, "notes": ["every interface is clean and at 0 K; the search lets the outer 3 to 4 Å of each crystal mix, which for a reactive metal can take up most or all of the contact, as that may be only 11 Å thick", "the search is short and can miss the lowest arrangement, and the barriers have no image lowering or band bending", "the k-mesh is shifted to leave out the zone's centre, so states at a band's very edge aren't sampled; a negative barrier means that the Fermi level lies in the band, and its size is rough", "VASP supplied the band edges' small steps from the k-mesh to the true extrema, and the spin–orbit shift", "the two mixed elements' chemical potentials differ as the energies of formation of InP and GaP do, or as nearly as the contact allows", "InGaP₂ is an ordered crystal, which stands for the alloy with equal parts"], "caution": "Some of these results are doubtful; see the notes after them.", "electron_barrier_eV": 0.84, "hole_barrier_eV": 0.89, "hse06_band_gap_eV": 1.73, "interface_energy_J_per_m2": -0.62, "interface_energy_with_no_reservoir_J_per_m2": -0.25, "values_are": "means over the cells", "cells_without_a_result": 0, "barrier_standard_error_eV": 0.08, "barrier_standard_error_is": "from the 0.14 eV by which such a contact's cells usually scatter", "chemical_potentials_against_the_elements_eV": {"In": -0.35, "Ga": -0.64, "P": -0.35, "Ti": -0.16, "Cu": -0.11}, "cells": [{"contact_face": "(001)", "contact_strains_percent": [5.3, -1.1], "area_angstrom2": 91.5, "formula": "Cu54Ga26In26P58Ti53", "electron_barrier_eV": 0.77, "hole_barrier_eV": 0.97, "interface_energy_J_per_m2": -0.89, "rough_electron_barriers_at_the_semiconductors_upper_and_lower_faces_from_the_field_in_its_middle_eV": [0.92, 0.62], "k_mesh": [4, 2, 1], "largest_force_eV_per_angstrom": 0.085, "relaxation_settled": true, "thickest_mixed_layer_angstrom": 2.9, "contact_atoms": 107, "contact_atoms_over_3.6_angstrom_from_the_semiconductors": 66, "structure_from_the_learned_potential": {"lattice_angstrom": [[4.002, 5.714, 0.0], [-12.006, 5.714, 0.0], [-0.861, -3.133, 42.545]], "species": ["Cu", "Cu", "Cu", "Cu", "Cu", "Cu", "Cu", "Cu", "Ti", "Cu", "Ti", "Ti", "Ti", "Ti", "Ti", "Ti", "Ti", "P", "P", "P", "P", "P", "Ti", "Ti", "Ti", "Ga", "Ti", "P", "P", "Ga", "Ti", "Ti", "Ti", "Ti", "In", "P", "P", "In", "In", "In", "P", "P", "P", "Ga", "P", "Ga", "Ga", "Ga", "In", "In", "In", "In", "P", "P", "P", "P", "Ga", "P", "Ga", "P", "Ga", "P", "Ga", "P", "P", "In", "P", "In", "P", "In", "P", "In", "Ga", "P", "Ga", "P", "Ga", "P", "Ga", "P", "P", "In", "P", "In", "P", "In", "P", "In", "Ga", "P", "Ga", "P", "Ga", "P", "Ga", "P", "P", "In", "P", "In", "P", "In", "P", "In", "Ga", "P", "Ga", "P", "Ga", "P", "Ga", "P", "P", "P", "In", "P", "In", "P", "In", "In", "Ga", "Ga", "Ti", "In", "P", "P", "Ga", "Ga", "In", "P", "P", "P", "P", "P", "P", "P", "Ti", "Ti", "Ti", "Ti", "Ti", "Ti", "Ti", "Ti", "Ti", "Ti", "Ti", "Ti", "Ti", "Ti", "Ti", "Ti", "Ti", "Ti", "Cu", "Cu", "Cu", "Cu", "Cu", "Cu", "Cu", "Cu", "Cu", "Cu", "Cu", "Cu", "Cu", "Cu", "Cu", "Cu", "Cu", "Cu", "Ti", "Ti", "Ti", "Ti", "Ti", "Ti", "Ti", "Ti", "Ti", "Cu", "Cu", "Cu", "Cu", "Cu", "Cu", "Cu", "Cu", "Cu", "Cu", "Cu", "Cu", "Cu", "Cu", "Cu", "Cu", "Cu", "Cu", "Ti", "Ti", "Ti", "Ti", "Ti", "Ti", "Ti", "Ti", "Ti", "Cu", "Cu", "Cu", "Cu", "Cu", "Cu", "Cu", "Cu", "Cu"], "cartesian_positions_angstrom": [[-5.978, 3.488, -17.565], [-5.38, 6.521, -17.595], [-8.39, 7.366, -17.487], [-5.348, 10.634, -17.496], [0.75, 5.402, -17.391], [-2.639, 2.802, -17.381], [-7.871, 10.616, -17.354], [0.007, 2.903, -17.298], [-2.94, 6.912, -16.912], [-1.463, 4.738, -16.331], [-6.202, 8.501, -16.292], [2.202, 3.748, -16.162], [-4.256, 4.442, -16.03], [-1.223, 1.082, -15.82], [-7.172, 5.324, -15.914], [-10.441, 6.722, -15.766], [-0.121, 6.982, -15.6], [-2.092, 8.644, -15.24], [-4.94, 6.631, -15.236], [-8.264, 7.827, -15.144], [-5.41, 10.372, -14.965], [-2.65, 3.184, -14.755], [-0.238, 3.489, -14.402], [-7.761, 10.16, -14.351], [-2.604, 6.077, -14.371], [1.744, 5.084, -14.07], [-4.131, 8.648, -13.924], [0.279, 1.193, -13.666], [-0.308, 5.981, -13.3], [-7.73, 5.934, -13.412], [-4.8, 2.592, -13.141], [-9.607, 8.166, -12.994], [-2.091, 1.699, -12.875], [-10.162, 5.362, -12.356], [-6.308, 7.916, -12.189], [-8.146, 9.767, -11.876], [-4.055, 9.79, -11.715], [0.169, 3.797, -11.577], [-3.127, 7.102, -11.68], [-2.922, 4.019, -11.564], [-10.021, 7.048, -10.411], [-1.089, 7.796, -10.38], [-1.826, 1.328, -10.276], [-7.988, 11.357, -10.019], [-6.222, 6.823, -9.891], [0.152, 5.82, -9.913], [-8.197, 5.569, -9.851], [-4.279, 5.561, -9.771], [-10.034, 8.527, -8.116], [-1.915, 2.793, -8.107], [-1.974, 8.544, -8.086], [-6.076, 8.512, -8.007], [-8.021, 10.098, -8.015], [0.014, 4.455, -7.971], [-8.061, 4.289, -7.915], [-3.936, 4.349, -7.855], [-8.004, 5.714, -6.003], [-6.003, 7.021, -6.003], [-4.002, 5.714, -6.003], [-2.001, 7.021, -6.003], [4.002, 5.714, -6.003], [-10.005, 7.021, -6.003], [0.0, 5.714, -6.003], [-2.001, 1.308, -6.003], [-8.004, 4.406, -4.002], [-6.003, 8.57, -4.002], [-4.002, 4.406, -4.002], [-6.003, 2.857, -4.002], [-8.004, 10.119, -4.002], [2.001, 2.857, -4.002], [0.0, 4.406, -4.002], [-2.001, 2.857, -4.002], [-8.004, 5.714, -2.001], [-6.003, 7.021, -2.001], [-4.002, 5.714, -2.001], [-2.001, 7.021, -2.001], [4.002, 5.714, -2.001], [-10.005, 7.021, -2.001], [0.0, 5.714, -2.001], [-2.001, 1.308, -2.001], [-8.004, 4.406, 0.0], [-6.003, 8.57, 0.0], [-4.002, 4.406, 0.0], [-6.003, 2.857, 0.0], [-8.004, 10.119, 0.0], [2.001, 2.857, 0.0], [0.0, 4.406, 0.0], [-2.001, 2.857, 0.0], [-8.004, 5.714, 2.001], [-6.003, 7.021, 2.001], [-4.002, 5.714, 2.001], [-2.001, 7.021, 2.001], [4.002, 5.714, 2.001], [-10.005, 7.021, 2.001], [0.0, 5.714, 2.001], [-2.001, 1.308, 2.001], [-8.004, 4.406, 4.002], [-6.003, 8.57, 4.002], [-4.002, 4.406, 4.002], [-6.003, 2.857, 4.002], [-8.004, 10.119, 4.002], [2.001, 2.857, 4.002], [0.0, 4.406, 4.002], [-2.001, 2.857, 4.002], [-8.004, 5.714, 6.003], [-6.003, 7.021, 6.003], [-4.002, 5.714, 6.003], [-2.001, 7.021, 6.003], [4.002, 5.714, 6.003], [-10.005, 7.021, 6.003], [0.0, 5.714, 6.003], [-2.001, 1.308, 6.003], [-7.909, 10.0, 7.804], [-0.034, 4.331, 7.852], [-10.002, 8.58, 7.982], [-7.892, 4.391, 8.092], [-2.107, 2.887, 8.057], [-4.144, 4.526, 8.162], [-5.908, 8.404, 8.124], [-1.964, 8.378, 8.131], [-7.903, 11.406, 9.68], [0.261, 5.778, 9.632], [-6.073, 5.322, 10.05], [-9.161, 5.667, 10.007], [-1.793, 1.302, 10.001], [-1.674, 6.936, 10.187], [-7.212, 7.674, 10.309], [-3.448, 5.434, 10.415], [-9.701, 8.506, 10.755], [-6.46, 3.839, 11.961], [-5.901, 6.992, 12.064], [-3.325, 3.225, 12.043], [-8.614, 10.794, 12.103], [0.196, 5.58, 12.128], [-5.595, 10.054, 12.226], [-0.062, 2.572, 12.288], [-1.991, 1.311, 12.661], [-1.177, 7.559, 12.693], [-7.781, 5.692, 12.918], [-4.583, 5.123, 12.856], [-7.456, 8.814, 12.922], [-10.779, 6.366, 13.026], [-4.168, 8.267, 13.046], [-1.521, 4.357, 13.084], [1.595, 3.894, 13.221], [-6.376, 3.796, 14.608], [-6.053, 7.05, 14.623], [-3.425, 3.267, 14.649], [0.236, 5.75, 14.72], [-5.497, 10.089, 14.726], [-8.694, 10.935, 14.718], [-2.81, 6.304, 14.725], [-0.154, 2.435, 14.795], [-9.064, 7.577, 14.821], [-4.807, 5.328, 16.043], [-4.107, 8.113, 16.037], [-1.449, 4.258, 16.08], [-7.654, 5.616, 16.06], [-1.031, 7.586, 16.08], [-7.485, 9.145, 16.081], [-2.187, 1.553, 16.122], [1.636, 3.794, 16.119], [-10.765, 6.154, 16.133], [-2.734, 6.152, 17.314], [-3.528, 3.495, 17.323], [0.29, 5.642, 17.344], [-6.188, 7.301, 17.286], [-6.338, 3.728, 17.283], [-9.025, 7.546, 17.362], [-5.41, 9.973, 17.329], [-0.078, 2.343, 17.38], [-8.87, 11.133, 17.356], [-4.105, 8.131, 18.615], [-4.806, 5.321, 18.627], [-1.046, 7.57, 18.665], [-7.475, 9.147, 18.645], [-7.708, 5.663, 18.632], [1.621, 3.761, 18.696], [-10.784, 6.234, 18.702], [-1.456, 4.316, 18.678], [-2.159, 1.51, 18.694], [-2.742, 6.139, 19.984], [-3.569, 3.539, 20.038], [0.338, 5.596, 20.039], [-6.212, 7.348, 19.952], [-6.327, 3.717, 19.964], [-8.962, 7.531, 20.013], [-5.39, 9.94, 19.987], [-0.091, 2.339, 20.045], [-8.894, 11.161, 20.048], [-4.075, 8.021, 21.18], [-4.905, 5.449, 21.213], [-0.935, 7.484, 21.248], [-7.548, 9.293, 21.226], [-7.635, 5.629, 21.191], [1.715, 3.68, 21.266], [-10.735, 6.164, 21.253], [-1.44, 4.216, 21.268], [-2.247, 1.631, 21.276], [-2.779, 6.22, 22.534], [-3.524, 3.465, 22.667], [0.323, 5.551, 22.62], [-6.16, 7.294, 22.518], [-6.37, 3.717, 22.509], [-8.979, 7.578, 22.587], [-5.421, 10.048, 22.545], [-0.106, 2.428, 22.618], [-8.819, 11.052, 22.636], [-4.105, 7.998, 23.868], [-5.029, 5.452, 23.954], [-0.851, 7.354, 23.932], [-7.513, 9.359, 24.0], [-7.612, 5.642, 23.8], [1.786, 3.579, 24.045], [-10.688, 6.186, 23.87], [-1.453, 4.198, 24.06], [-2.248, 1.627, 23.864]]}, "structure_relaxed_in_r2scan": {"lattice_angstrom": [[4.002, 5.714, 0.0], [-12.006, 5.714, 0.0], [-0.736, -3.171, 42.645]], "species": ["Cu", "Cu", "Cu", "Cu", "Cu", "Cu", "Cu", "Cu", "Ti", "Cu", "Ti", "Ti", "Ti", "Ti", "Ti", "Ti", "Ti", "P", "P", "P", "P", "P", "Ti", "Ti", "Ti", "Ga", "Ti", "P", "P", "Ga", "Ti", "Ti", "Ti", "Ti", "In", "P", "P", "In", "In", "In", "P", "P", "P", "Ga", "P", "Ga", "Ga", "Ga", "In", "In", "In", "In", "P", "P", "P", "P", "Ga", "P", "Ga", "P", "Ga", "P", "Ga", "P", "P", "In", "P", "In", "P", "In", "P", "In", "Ga", "P", "Ga", "P", "Ga", "P", "Ga", "P", "P", "In", "P", "In", "P", "In", "P", "In", "Ga", "P", "Ga", "P", "Ga", "P", "Ga", "P", "P", "In", "P", "In", "P", "In", "P", "In", "Ga", "P", "Ga", "P", "Ga", "P", "Ga", "P", "P", "P", "In", "P", "In", "P", "In", "In", "Ga", "Ga", "Ti", "In", "P", "P", "Ga", "Ga", "In", "P", "P", "P", "P", "P", "P", "P", "Ti", "Ti", "Ti", "Ti", "Ti", "Ti", "Ti", "Ti", "Ti", "Ti", "Ti", "Ti", "Ti", "Ti", "Ti", "Ti", "Ti", "Ti", "Cu", "Cu", "Cu", "Cu", "Cu", "Cu", "Cu", "Cu", "Cu", "Cu", "Cu", "Cu", "Cu", "Cu", "Cu", "Cu", "Cu", "Cu", "Ti", "Ti", "Ti", "Ti", "Ti", "Ti", "Ti", "Ti", "Ti", "Cu", "Cu", "Cu", "Cu", "Cu", "Cu", "Cu", "Cu", "Cu", "Cu", "Cu", "Cu", "Cu", "Cu", "Cu", "Cu", "Cu", "Cu", "Ti", "Ti", "Ti", "Ti", "Ti", "Ti", "Ti", "Ti", "Ti", "Cu", "Cu", "Cu", "Cu", "Cu", "Cu", "Cu", "Cu", "Cu"], "cartesian_positions_angstrom": [[-6.004, 3.498, -17.555], [-5.298, 6.565, -17.605], [-8.443, 7.412, -17.452], [-5.314, 10.618, -17.459], [0.721, 5.406, -17.391], [-2.599, 2.847, -17.393], [-7.861, 10.604, -17.338], [0.011, 2.899, -17.273], [-2.874, 6.878, -16.901], [-1.452, 4.752, -16.285], [-6.228, 8.467, -16.26], [2.192, 3.764, -16.173], [-4.249, 4.44, -16.058], [-1.199, 1.099, -15.8], [-7.123, 5.401, -15.864], [-10.44, 6.738, -15.704], [-0.054, 6.995, -15.56], [-2.065, 8.669, -15.22], [-4.919, 6.641, -15.226], [-8.281, 7.858, -15.101], [-5.394, 10.373, -15.036], [-2.677, 3.206, -14.728], [-0.254, 3.494, -14.347], [-7.753, 10.169, -14.332], [-2.593, 6.175, -14.348], [1.721, 5.107, -14.096], [-4.15, 8.679, -13.926], [0.264, 1.194, -13.647], [-0.292, 5.998, -13.261], [-7.679, 5.961, -13.386], [-4.922, 2.596, -13.007], [-9.628, 8.183, -13.019], [-2.114, 1.691, -12.864], [-10.149, 5.391, -12.331], [-6.331, 7.984, -12.201], [-8.188, 9.813, -11.872], [-3.94, 9.878, -11.755], [0.114, 3.749, -11.552], [-3.3, 7.048, -11.733], [-2.86, 4.196, -11.91], [-10.056, 7.063, -10.395], [-1.25, 7.698, -10.379], [-1.859, 1.345, -10.262], [-8.021, 11.372, -10.013], [-6.24, 6.889, -9.884], [0.125, 5.797, -9.933], [-8.202, 5.606, -9.858], [-4.36, 5.491, -9.82], [-10.039, 8.527, -8.108], [-1.926, 2.79, -8.113], [-1.999, 8.53, -8.077], [-6.078, 8.538, -7.987], [-8.032, 10.111, -8.006], [0.006, 4.449, -7.96], [-8.057, 4.312, -7.919], [-3.963, 4.326, -7.867], [-8.004, 5.714, -6.003], [-6.003, 7.021, -6.003], [-4.002, 5.714, -6.003], [-2.001, 7.021, -6.003], [4.002, 5.714, -6.003], [-10.005, 7.021, -6.003], [0.0, 5.714, -6.003], [-2.001, 1.308, -6.003], [-8.004, 4.406, -4.002], [-6.003, 8.57, -4.002], [-4.002, 4.406, -4.002], [-6.003, 2.857, -4.002], [-8.004, 10.119, -4.002], [2.001, 2.857, -4.002], [0.0, 4.406, -4.002], [-2.001, 2.857, -4.002], [-8.004, 5.714, -2.001], [-6.003, 7.021, -2.001], [-4.002, 5.714, -2.001], [-2.001, 7.021, -2.001], [4.002, 5.714, -2.001], [-10.005, 7.021, -2.001], [0.0, 5.714, -2.001], [-2.001, 1.308, -2.001], [-8.004, 4.406, 0.0], [-6.003, 8.57, 0.0], [-4.002, 4.406, 0.0], [-6.003, 2.857, 0.0], [-8.004, 10.119, 0.0], [2.001, 2.857, 0.0], [0.0, 4.406, 0.0], [-2.001, 2.857, 0.0], [-8.004, 5.714, 2.001], [-6.003, 7.021, 2.001], [-4.002, 5.714, 2.001], [-2.001, 7.021, 2.001], [4.002, 5.714, 2.001], [-10.005, 7.021, 2.001], [0.0, 5.714, 2.001], [-2.001, 1.308, 2.001], [-8.004, 4.406, 4.002], [-6.003, 8.57, 4.002], [-4.002, 4.406, 4.002], [-6.003, 2.857, 4.002], [-8.004, 10.119, 4.002], [2.001, 2.857, 4.002], [0.0, 4.406, 4.002], [-2.001, 2.857, 4.002], [-8.004, 5.714, 6.003], [-6.003, 7.021, 6.003], [-4.002, 5.714, 6.003], [-2.001, 7.021, 6.003], [4.002, 5.714, 6.003], [-10.005, 7.021, 6.003], [0.0, 5.714, 6.003], [-2.001, 1.308, 6.003], [-7.921, 10.043, 7.852], [0.005, 4.359, 7.894], [-9.988, 8.583, 8.014], [-7.989, 4.295, 7.956], [-2.092, 2.928, 8.071], [-4.073, 4.578, 8.15], [-5.961, 8.426, 8.059], [-1.915, 8.509, 8.049], [-7.711, 11.448, 9.759], [0.424, 5.814, 9.673], [-5.483, 5.263, 10.298], [-8.872, 5.539, 10.009], [-1.634, 1.341, 10.007], [-1.382, 7.2, 10.169], [-6.975, 7.522, 10.325], [-2.975, 5.869, 11.155], [-9.493, 8.332, 10.796], [-6.307, 3.84, 12.083], [-5.777, 6.923, 12.199], [-3.167, 3.259, 12.208], [-8.457, 10.748, 12.131], [0.286, 5.572, 12.148], [-5.426, 10.011, 12.263], [0.078, 2.545, 12.354], [-1.853, 1.298, 12.654], [-1.02, 7.551, 12.764], [-7.646, 5.659, 13.064], [-4.469, 5.089, 13.102], [-7.313, 8.779, 12.991], [-10.635, 6.341, 13.064], [-4.03, 8.228, 13.112], [-1.372, 4.337, 13.218], [1.745, 3.858, 13.22], [-6.243, 3.73, 14.733], [-5.926, 7.031, 14.743], [-3.265, 3.202, 14.768], [0.425, 5.739, 14.764], [-5.378, 10.074, 14.796], [-8.547, 10.901, 14.751], [-2.651, 6.315, 14.796], [-0.021, 2.411, 14.857], [-8.91, 7.549, 14.884], [-4.653, 5.276, 16.126], [-4.009, 8.118, 16.13], [-1.314, 4.297, 16.144], [-7.528, 5.562, 16.149], [-0.866, 7.516, 16.185], [-7.352, 9.124, 16.168], [-2.015, 1.496, 16.208], [1.777, 3.76, 16.163], [-10.654, 6.163, 16.192], [-2.628, 6.162, 17.411], [-3.375, 3.461, 17.416], [0.459, 5.583, 17.422], [-6.072, 7.264, 17.38], [-6.179, 3.66, 17.383], [-8.871, 7.489, 17.438], [-5.306, 9.974, 17.416], [0.047, 2.352, 17.447], [-8.728, 11.085, 17.419], [-4.006, 8.119, 18.715], [-4.682, 5.294, 18.723], [-0.875, 7.522, 18.759], [-7.352, 9.115, 18.747], [-7.556, 5.61, 18.73], [1.779, 3.719, 18.766], [-10.673, 6.22, 18.778], [-1.34, 4.307, 18.764], [-2.014, 1.483, 18.784], [-2.631, 6.151, 20.086], [-3.433, 3.504, 20.158], [0.494, 5.54, 20.131], [-6.089, 7.309, 20.076], [-6.175, 3.65, 20.064], [-8.827, 7.464, 20.119], [-5.294, 9.95, 20.097], [0.03, 2.344, 20.135], [-8.757, 11.114, 20.15], [-3.968, 8.035, 21.289], [-4.777, 5.419, 21.31], [-0.792, 7.427, 21.343], [-7.42, 9.238, 21.333], [-7.493, 5.56, 21.297], [1.859, 3.621, 21.351], [-10.629, 6.156, 21.35], [-1.323, 4.224, 21.362], [-2.1, 1.597, 21.373], [-2.679, 6.189, 22.643], [-3.396, 3.442, 22.806], [0.488, 5.518, 22.705], [-6.032, 7.266, 22.654], [-6.189, 3.666, 22.605], [-8.832, 7.524, 22.699], [-5.31, 10.016, 22.665], [0.003, 2.4, 22.716], [-8.7, 11.01, 22.752], [-3.964, 8.025, 24.014], [-4.872, 5.435, 24.027], [-0.732, 7.296, 24.025], [-7.385, 9.311, 24.141], [-7.454, 5.554, 23.926], [1.906, 3.523, 24.16], [-10.582, 6.166, 23.978], [-1.272, 4.203, 24.168], [-2.13, 1.599, 23.999]]}}, {"contact_face": "(001)", "contact_strains_percent": [1.3, -3.6], "area_angstrom2": 114.3, "formula": "Cu72Ga36In35P74Ti73", "electron_barrier_eV": 0.86, "hole_barrier_eV": 0.88, "interface_energy_J_per_m2": -0.64, "rough_electron_barriers_at_the_semiconductors_upper_and_lower_faces_from_the_field_in_its_middle_eV": [0.98, 0.74], "k_mesh": [4, 2, 1], "largest_force_eV_per_angstrom": 0.082, "relaxation_settled": true, "thickest_mixed_layer_angstrom": 3.7, "contact_atoms": 145, "contact_atoms_over_3.6_angstrom_from_the_semiconductors": 85, "structure_from_the_learned_potential": {"lattice_angstrom": [[-8.004, 5.714, 0.0], [-4.002, -11.427, 0.0], [2.642, -3.176, 45.607]], "species": ["Cu", "Cu", "Cu", "Cu", "Cu", "Cu", "Cu", "Cu", "Cu", "Cu", "Cu", "Cu", "Ti", "Ti", "Ti", "Ti", "Ti", "Ti", "Ti", "Ti", "Ti", "Ti", "Ti", "Ti", "P", "P", "P", "P", "Ti", "Ti", "Ti", "Ti", "Ti", "Ti", "Ti", "Ti", "Ti", "P", "Ti", "Ti", "Ti", "Ga", "P", "P", "Ga", "In", "P", "In", "In", "In", "Ti", "P", "Ga", "In", "P", "P", "P", "Ga", "Ga", "P", "P", "Ga", "P", "Ga", "Ga", "In", "In", "In", "In", "P", "In", "P", "P", "P", "P", "Ga", "P", "Ga", "P", "Ga", "P", "Ga", "P", "Ga", "P", "P", "In", "P", "In", "P", "In", "P", "In", "P", "In", "Ga", "P", "Ga", "P", "Ga", "P", "Ga", "P", "Ga", "P", "P", "In", "P", "In", "P", "In", "P", "In", "P", "In", "Ga", "P", "Ga", "P", "Ga", "P", "Ga", "P", "Ga", "P", "P", "In", "P", "In", "P", "In", "P", "In", "P", "In", "Ga", "P", "Ga", "P", "Ga", "P", "Ga", "P", "Ga", "P", "P", "P", "P", "In", "P", "P", "In", "In", "In", "In", "Ga", "Ga", "P", "P", "Ga", "Ga", "Ga", "P", "P", "P", "Ga", "In", "In", "Ti", "In", "In", "In", "Ti", "P", "P", "P", "Ti", "P", "Ti", "Ti", "Ti", "Ti", "Ti", "Ti", "Ti", "P", "Ti", "P", "Ga", "Ti", "P", "Ga", "P", "P", "Ti", "Ti", "Ti", "Ti", "Ti", "Ti", "Ti", "Ti", "Ti", "Ti", "Ti", "Ti", "Cu", "Cu", "Cu", "Cu", "Cu", "Cu", "Cu", "Cu", "Cu", "Cu", "Cu", "Cu", "Cu", "Cu", "Cu", "Cu", "Cu", "Cu", "Cu", "Cu", "Cu", "Cu", "Cu", "Cu", "Ti", "Ti", "Ti", "Ti", "Ti", "Ti", "Ti", "Ti", "Ti", "Ti", "Ti", "Ti", "Cu", "Cu", "Cu", "Cu", "Cu", "Cu", "Cu", "Cu", "Cu", "Cu", "Cu", "Cu", "Cu", "Cu", "Cu", "Cu", "Cu", "Cu", "Cu", "Cu", "Cu", "Cu", "Cu", "Cu", "Ti", "Ti", "Ti", "Ti", "Ti", "Ti", "Ti", "Ti", "Ti", "Ti", "Ti", "Ti", "Cu", "Cu", "Cu", "Cu", "Cu", "Cu", "Cu", "Cu", "Cu", "Cu", "Cu", "Cu"], "cartesian_positions_angstrom": [[-8.045, -7.609, -18.359], [-7.367, -4.96, -18.31], [-9.52, -1.253, -18.318], [-3.429, -3.022, -18.288], [-4.146, -5.684, -18.291], [-5.558, -8.833, -18.283], [-7.429, 4.489, -18.265], [-10.094, -3.841, -18.274], [-2.14, -0.1, -18.225], [-8.038, 1.884, -18.202], [-6.176, -1.823, -18.154], [-5.577, 0.696, -18.105], [-2.079, -4.842, -17.038], [-3.59, -7.841, -17.026], [-9.135, -5.869, -16.926], [-5.458, -3.939, -16.913], [-4.182, -10.665, -16.876], [-3.481, 1.915, -16.844], [-8.169, -2.878, -16.739], [-4.167, -1.026, -16.72], [-6.229, 2.707, -16.666], [-6.3, -6.759, -16.592], [-1.167, -2.061, -16.352], [-7.378, -0.101, -16.174], [-3.389, -3.192, -15.782], [-9.78, -1.17, -15.673], [-2.285, 0.171, -15.562], [-6.899, 4.76, -15.454], [-10.248, -4.025, -15.289], [-4.198, -5.635, -15.068], [-5.335, -8.862, -15.052], [-7.342, -4.747, -14.891], [-4.958, 0.814, -14.819], [-8.491, -7.662, -14.725], [-5.56, -2.163, -14.616], [-1.749, -4.685, -14.402], [-7.663, 2.823, -14.121], [-6.175, -6.768, -13.992], [-0.396, 0.113, -13.916], [-8.414, -2.148, -13.91], [-2.637, -1.626, -13.826], [-7.26, 0.203, -13.529], [-3.885, -3.717, -13.367], [-3.439, -9.059, -13.357], [-2.832, 1.244, -13.128], [-9.283, -4.827, -12.661], [-4.418, -0.56, -12.535], [-2.865, -6.57, -12.397], [-5.748, 2.264, -12.242], [-6.476, -3.434, -12.176], [-5.246, -8.307, -12.142], [-8.52, 4.246, -12.091], [-1.478, -3.609, -12.063], [-7.75, -7.158, -11.804], [-8.155, -1.248, -11.749], [-1.953, 1.447, -10.308], [-10.002, -4.547, -10.145], [-4.009, 0.124, -10.107], [-8.085, 5.632, -10.091], [-2.032, -4.44, -9.963], [-5.993, -4.462, -9.941], [-4.064, -5.901, -10.031], [-6.023, 1.348, -9.914], [-8.012, 0.035, -9.775], [-7.999, -5.698, -9.636], [-10.033, -2.929, -8.11], [-5.964, -8.676, -8.081], [-5.929, -2.818, -8.001], [-2.005, -2.829, -7.998], [-3.959, -1.236, -8.098], [-6.041, 2.921, -7.947], [-8.037, 4.441, -8.02], [-4.005, -7.064, -7.988], [-8.009, -1.381, -7.931], [-7.955, -7.128, -7.842], [-8.004, -5.714, -6.003], [-6.003, 1.308, -6.003], [-8.004, 0.0, -6.003], [-10.005, -4.406, -6.003], [-4.002, -5.714, -6.003], [-2.001, 1.308, -6.003], [-4.002, 0.0, -6.003], [-6.003, -4.406, -6.003], [0.0, 0.0, -6.003], [-2.001, -4.406, -6.003], [-8.004, -7.021, -4.002], [-6.003, 2.857, -4.002], [-8.004, -1.308, -4.002], [-10.005, -2.857, -4.002], [-4.002, -7.021, -4.002], [-6.003, -8.57, -4.002], [-4.002, -1.308, -4.002], [-6.003, -2.857, -4.002], [-8.004, 4.406, -4.002], [-2.001, -2.857, -4.002], [-8.004, -5.714, -2.001], [-6.003, 1.308, -2.001], [-8.004, 0.0, -2.001], [-10.005, -4.406, -2.001], [-4.002, -5.714, -2.001], [-2.001, 1.308, -2.001], [-4.002, 0.0, -2.001], [-6.003, -4.406, -2.001], [0.0, 0.0, -2.001], [-2.001, -4.406, -2.001], [-8.004, -7.021, 0.0], [-6.003, 2.857, 0.0], [-8.004, -1.308, 0.0], [-10.005, -2.857, 0.0], [-4.002, -7.021, 0.0], [-6.003, -8.57, 0.0], [-4.002, -1.308, 0.0], [-6.003, -2.857, 0.0], [-8.004, 4.406, 0.0], [-2.001, -2.857, 0.0], [-8.004, -5.714, 2.001], [-6.003, 1.308, 2.001], [-8.004, 0.0, 2.001], [-10.005, -4.406, 2.001], [-4.002, -5.714, 2.001], [-2.001, 1.308, 2.001], [-4.002, 0.0, 2.001], [-6.003, -4.406, 2.001], [0.0, 0.0, 2.001], [-2.001, -4.406, 2.001], [-8.004, -7.021, 4.002], [-6.003, 2.857, 4.002], [-8.004, -1.308, 4.002], [-10.005, -2.857, 4.002], [-4.002, -7.021, 4.002], [-6.003, -8.57, 4.002], [-4.002, -1.308, 4.002], [-6.003, -2.857, 4.002], [-8.004, 4.406, 4.002], [-2.001, -2.857, 4.002], [-8.004, -5.714, 6.003], [-6.003, 1.308, 6.003], [-8.004, 0.0, 6.003], [-10.005, -4.406, 6.003], [-4.002, -5.714, 6.003], [-2.001, 1.308, 6.003], [-4.002, 0.0, 6.003], [-6.003, -4.406, 6.003], [0.0, 0.0, 6.003], [-2.001, -4.406, 6.003], [-3.961, -7.215, 7.791], [-3.969, -1.336, 7.896], [-8.017, -6.947, 8.02], [-6.071, 3.002, 7.947], [-8.021, -1.382, 8.065], [-8.072, 4.593, 8.125], [-5.976, -2.88, 8.04], [-6.082, -8.589, 8.005], [-9.962, -3.019, 8.135], [-1.938, -2.896, 8.101], [-3.822, -5.867, 9.641], [-4.104, 0.101, 9.724], [-6.124, 1.288, 9.807], [-5.731, -4.533, 9.967], [-8.095, -0.01, 10.03], [-7.191, -6.363, 10.213], [-0.365, 0.216, 10.209], [-2.033, -4.423, 10.164], [-2.36, 1.601, 10.27], [-10.507, -3.976, 10.542], [-3.606, -7.547, 11.58], [-3.833, -1.584, 11.644], [-6.387, 2.871, 11.698], [-7.216, -8.313, 12.13], [-9.255, -5.895, 12.196], [-0.874, -1.565, 12.216], [-4.521, -4.394, 12.261], [-9.178, -2.934, 12.424], [-7.927, -0.766, 12.5], [-7.295, -4.258, 13.084], [-5.14, -8.394, 13.384], [-10.262, -0.3, 13.579], [-4.833, 1.616, 13.469], [-2.495, 0.568, 13.62], [-7.48, 1.204, 13.924], [-5.31, -0.777, 13.987], [-3.098, -2.584, 14.133], [-6.04, -5.964, 14.415], [-3.618, -10.188, 14.456], [-5.653, 3.744, 14.633], [-10.081, -2.468, 14.694], [-7.602, -2.195, 14.748], [-5.348, -3.312, 14.854], [-8.522, 4.43, 14.93], [-8.828, -4.943, 14.9], [-1.636, -4.204, 15.118], [-6.768, -8.638, 15.169], [-3.346, -0.584, 15.59], [-6.851, -0.044, 15.843], [-4.274, -7.739, 15.931], [-4.851, 1.408, 16.065], [-3.842, -4.881, 16.191], [-9.244, -0.532, 16.384], [-7.61, 2.377, 16.488], [-1.487, 0.805, 16.535], [-5.244, -1.662, 16.669], [-10.752, -6.113, 16.624], [-7.702, -6.872, 16.632], [-6.732, -4.258, 16.664], [-2.451, -2.521, 16.8], [-9.532, -3.263, 16.878], [-5.43, -6.095, 17.922], [-5.52, 3.39, 17.919], [-6.993, -9.066, 17.929], [-7.454, -2.207, 18.068], [-3.521, -9.812, 18.073], [-3.389, -0.303, 18.037], [-2.98, -7.176, 18.086], [-6.934, 0.318, 18.073], [-1.405, -4.286, 18.161], [-0.748, -1.345, 18.072], [-8.875, -5.268, 18.167], [-4.814, -3.522, 18.236], [-8.916, -0.637, 19.307], [-5.424, -1.322, 19.298], [-2.8, -2.438, 19.341], [-9.491, -3.175, 19.404], [-6.863, -4.37, 19.298], [-3.422, -5.135, 19.281], [-10.802, -6.246, 19.306], [-7.487, -7.006, 19.264], [-4.975, -8.181, 19.15], [-7.486, 2.521, 19.217], [-4.902, 1.317, 19.132], [-1.5, 0.662, 19.267], [-2.824, -7.165, 20.736], [-7.5, -2.298, 20.69], [-4.75, -3.368, 20.763], [-3.574, -9.901, 20.663], [-8.777, -5.259, 20.747], [-5.543, -6.122, 20.622], [-0.757, -1.442, 20.688], [-5.556, 3.379, 20.624], [-6.808, -9.068, 20.632], [-1.537, -4.226, 20.729], [-6.77, 0.464, 20.648], [-3.549, -0.375, 20.662], [-8.84, -0.562, 22.107], [-5.445, -1.271, 22.096], [-2.846, -2.435, 22.112], [-9.449, -3.177, 22.101], [-6.845, -4.378, 22.108], [-3.458, -5.09, 22.135], [-10.854, -6.272, 22.083], [-7.457, -7.022, 22.075], [-4.888, -8.182, 22.092], [-7.457, 2.511, 22.102], [-4.859, 1.356, 22.086], [-1.462, 0.604, 22.074], [-2.854, -7.178, 23.339], [-7.43, -2.254, 23.324], [-4.871, -3.373, 23.341], [-3.438, -9.869, 23.287], [-8.866, -5.307, 23.339], [-5.44, -6.07, 23.292], [-0.861, -1.529, 23.325], [-5.457, 3.453, 23.302], [-6.865, -9.134, 23.298], [-1.469, -4.141, 23.341], [-6.842, 0.413, 23.301], [-3.449, -0.342, 23.312], [-8.736, -0.453, 24.727], [-5.53, -1.323, 24.749], [-2.809, -2.395, 24.775], [-9.546, -3.222, 24.706], [-6.754, -4.333, 24.728], [-3.578, -5.107, 24.759], [-10.804, -6.24, 24.712], [-7.535, -7.069, 24.7], [-4.745, -8.127, 24.712], [-7.551, 2.426, 24.773], [-4.755, 1.394, 24.737], [-1.522, 0.544, 24.691], [-2.812, -7.104, 26.079], [-7.46, -2.262, 26.04], [-4.918, -3.379, 26.234], [-3.409, -9.88, 26.137], [-8.888, -5.31, 26.039], [-5.435, -6.091, 26.141], [-0.898, -1.549, 26.143], [-5.466, 3.443, 26.116], [-6.818, -9.097, 26.075], [-1.529, -4.14, 26.167], [-6.793, 0.382, 26.227], [-3.398, -0.36, 26.18]]}, "structure_relaxed_in_r2scan": {"lattice_angstrom": [[-8.004, 5.714, 0.0], [-4.002, -11.427, 0.0], [2.644, -3.162, 45.621]], "species": ["Cu", "Cu", "Cu", "Cu", "Cu", "Cu", "Cu", "Cu", "Cu", "Cu", "Cu", "Cu", "Ti", "Ti", "Ti", "Ti", "Ti", "Ti", "Ti", "Ti", "Ti", "Ti", "Ti", "Ti", "P", "P", "P", "P", "Ti", "Ti", "Ti", "Ti", "Ti", "Ti", "Ti", "Ti", "Ti", "P", "Ti", "Ti", "Ti", "Ga", "P", "P", "Ga", "In", "P", "In", "In", "In", "Ti", "P", "Ga", "In", "P", "P", "P", "Ga", "Ga", "P", "P", "Ga", "P", "Ga", "Ga", "In", "In", "In", "In", "P", "In", "P", "P", "P", "P", "Ga", "P", "Ga", "P", "Ga", "P", "Ga", "P", "Ga", "P", "P", "In", "P", "In", "P", "In", "P", "In", "P", "In", "Ga", "P", "Ga", "P", "Ga", "P", "Ga", "P", "Ga", "P", "P", "In", "P", "In", "P", "In", "P", "In", "P", "In", "Ga", "P", "Ga", "P", "Ga", "P", "Ga", "P", "Ga", "P", "P", "In", "P", "In", "P", "In", "P", "In", "P", "In", "Ga", "P", "Ga", "P", "Ga", "P", "Ga", "P", "Ga", "P", "P", "P", "P", "In", "P", "P", "In", "In", "In", "In", "Ga", "Ga", "P", "P", "Ga", "Ga", "Ga", "P", "P", "P", "Ga", "In", "In", "Ti", "In", "In", "In", "Ti", "P", "P", "P", "Ti", "P", "Ti", "Ti", "Ti", "Ti", "Ti", "Ti", "Ti", "P", "Ti", "P", "Ga", "Ti", "P", "Ga", "P", "P", "Ti", "Ti", "Ti", "Ti", "Ti", "Ti", "Ti", "Ti", "Ti", "Ti", "Ti", "Ti", "Cu", "Cu", "Cu", "Cu", "Cu", "Cu", "Cu", "Cu", "Cu", "Cu", "Cu", "Cu", "Cu", "Cu", "Cu", "Cu", "Cu", "Cu", "Cu", "Cu", "Cu", "Cu", "Cu", "Cu", "Ti", "Ti", "Ti", "Ti", "Ti", "Ti", "Ti", "Ti", "Ti", "Ti", "Ti", "Ti", "Cu", "Cu", "Cu", "Cu", "Cu", "Cu", "Cu", "Cu", "Cu", "Cu", "Cu", "Cu", "Cu", "Cu", "Cu", "Cu", "Cu", "Cu", "Cu", "Cu", "Cu", "Cu", "Cu", "Cu", "Ti", "Ti", "Ti", "Ti", "Ti", "Ti", "Ti", "Ti", "Ti", "Ti", "Ti", "Ti", "Cu", "Cu", "Cu", "Cu", "Cu", "Cu", "Cu", "Cu", "Cu", "Cu", "Cu", "Cu"], "cartesian_positions_angstrom": [[-8.085, -7.643, -18.358], [-7.359, -4.944, -18.3], [-9.505, -1.251, -18.307], [-3.418, -3.016, -18.284], [-4.185, -5.723, -18.288], [-5.524, -8.841, -18.276], [-7.42, 4.472, -18.272], [-10.104, -3.854, -18.253], [-2.148, -0.131, -18.225], [-8.079, 1.868, -18.208], [-6.174, -1.844, -18.165], [-5.544, 0.682, -18.12], [-2.12, -4.849, -17.058], [-3.575, -7.84, -17.01], [-9.14, -5.889, -16.93], [-5.46, -3.954, -16.91], [-4.179, -10.689, -16.873], [-3.482, 1.91, -16.844], [-8.155, -2.873, -16.71], [-4.172, -1.056, -16.716], [-6.26, 2.668, -16.649], [-6.304, -6.778, -16.601], [-1.158, -2.106, -16.318], [-7.387, -0.087, -16.2], [-3.402, -3.222, -15.746], [-9.772, -1.145, -15.678], [-2.277, 0.138, -15.595], [-6.904, 4.733, -15.459], [-10.229, -4.007, -15.305], [-4.192, -5.639, -15.084], [-5.379, -8.883, -15.075], [-7.404, -4.755, -14.893], [-4.958, 0.765, -14.806], [-8.505, -7.696, -14.763], [-5.574, -2.203, -14.654], [-1.725, -4.653, -14.428], [-7.623, 2.858, -14.072], [-6.173, -6.791, -13.981], [-0.386, 0.094, -13.944], [-8.418, -2.144, -13.919], [-2.65, -1.627, -13.85], [-7.278, 0.203, -13.522], [-3.889, -3.738, -13.37], [-3.486, -9.044, -13.401], [-2.838, 1.228, -13.126], [-9.351, -4.794, -12.658], [-4.403, -0.547, -12.54], [-2.859, -6.558, -12.401], [-5.709, 2.229, -12.253], [-6.508, -3.454, -12.214], [-5.291, -8.309, -12.16], [-8.511, 4.271, -12.09], [-1.518, -3.579, -12.077], [-7.817, -7.101, -11.908], [-8.176, -1.281, -11.736], [-1.946, 1.446, -10.287], [-10.009, -4.55, -10.133], [-3.991, 0.112, -10.08], [-8.09, 5.637, -10.069], [-2.009, -4.417, -9.959], [-5.971, -4.449, -9.97], [-4.018, -5.878, -10.028], [-6.002, 1.351, -9.917], [-7.997, 0.038, -9.786], [-7.977, -5.712, -9.69], [-10.026, -2.927, -8.108], [-5.954, -8.662, -8.073], [-5.93, -2.828, -8.015], [-2.006, -2.827, -7.991], [-3.962, -1.244, -8.078], [-6.028, 2.92, -7.952], [-8.029, 4.435, -8.002], [-3.993, -7.055, -7.981], [-8.003, -1.379, -7.928], [-7.95, -7.117, -7.858], [-8.004, -5.714, -6.003], [-6.003, 1.308, -6.003], [-8.004, 0.0, -6.003], [-10.005, -4.406, -6.003], [-4.002, -5.714, -6.003], [-2.001, 1.308, -6.003], [-4.002, 0.0, -6.003], [-6.003, -4.406, -6.003], [0.0, 0.0, -6.003], [-2.001, -4.406, -6.003], [-8.004, -7.021, -4.002], [-6.003, 2.857, -4.002], [-8.004, -1.308, -4.002], [-10.005, -2.857, -4.002], [-4.002, -7.021, -4.002], [-6.003, -8.57, -4.002], [-4.002, -1.308, -4.002], [-6.003, -2.857, -4.002], [-8.004, 4.406, -4.002], [-2.001, -2.857, -4.002], [-8.004, -5.714, -2.001], [-6.003, 1.308, -2.001], [-8.004, 0.0, -2.001], [-10.005, -4.406, -2.001], [-4.002, -5.714, -2.001], [-2.001, 1.308, -2.001], [-4.002, 0.0, -2.001], [-6.003, -4.406, -2.001], [0.0, 0.0, -2.001], [-2.001, -4.406, -2.001], [-8.004, -7.021, 0.0], [-6.003, 2.857, 0.0], [-8.004, -1.308, 0.0], [-10.005, -2.857, 0.0], [-4.002, -7.021, 0.0], [-6.003, -8.57, 0.0], [-4.002, -1.308, 0.0], [-6.003, -2.857, 0.0], [-8.004, 4.406, 0.0], [-2.001, -2.857, 0.0], [-8.004, -5.714, 2.001], [-6.003, 1.308, 2.001], [-8.004, 0.0, 2.001], [-10.005, -4.406, 2.001], [-4.002, -5.714, 2.001], [-2.001, 1.308, 2.001], [-4.002, 0.0, 2.001], [-6.003, -4.406, 2.001], [0.0, 0.0, 2.001], [-2.001, -4.406, 2.001], [-8.004, -7.021, 4.002], [-6.003, 2.857, 4.002], [-8.004, -1.308, 4.002], [-10.005, -2.857, 4.002], [-4.002, -7.021, 4.002], [-6.003, -8.57, 4.002], [-4.002, -1.308, 4.002], [-6.003, -2.857, 4.002], [-8.004, 4.406, 4.002], [-2.001, -2.857, 4.002], [-8.004, -5.714, 6.003], [-6.003, 1.308, 6.003], [-8.004, 0.0, 6.003], [-10.005, -4.406, 6.003], [-4.002, -5.714, 6.003], [-2.001, 1.308, 6.003], [-4.002, 0.0, 6.003], [-6.003, -4.406, 6.003], [0.0, 0.0, 6.003], [-2.001, -4.406, 6.003], [-3.983, -7.235, 7.756], [-3.974, -1.34, 7.888], [-8.019, -6.95, 8.031], [-6.073, 2.993, 7.951], [-8.013, -1.366, 8.062], [-8.076, 4.585, 8.125], [-5.976, -2.877, 8.04], [-6.095, -8.607, 8.018], [-9.96, -2.995, 8.124], [-1.947, -2.895, 8.095], [-3.844, -5.914, 9.62], [-4.113, 0.068, 9.752], [-6.118, 1.286, 9.822], [-5.731, -4.52, 9.975], [-8.094, -0.005, 10.049], [-7.175, -6.352, 10.23], [-0.356, 0.213, 10.235], [-2.06, -4.435, 10.136], [-2.372, 1.585, 10.299], [-10.543, -3.877, 10.54], [-3.623, -7.506, 11.58], [-3.726, -1.625, 11.635], [-6.339, 2.889, 11.702], [-7.191, -8.287, 12.149], [-9.318, -5.865, 12.211], [-0.807, -1.585, 12.276], [-4.408, -4.458, 12.203], [-9.15, -2.92, 12.419], [-7.897, -0.747, 12.483], [-7.276, -4.251, 13.127], [-5.112, -8.363, 13.402], [-10.226, -0.299, 13.541], [-4.819, 1.636, 13.515], [-2.454, 0.598, 13.6], [-7.449, 1.222, 13.933], [-5.324, -0.778, 13.92], [-3.165, -2.611, 14.134], [-6.064, -6.044, 14.389], [-3.623, -10.172, 14.523], [-5.647, 3.744, 14.677], [-10.094, -2.437, 14.683], [-7.636, -2.189, 14.771], [-5.397, -3.321, 14.805], [-8.477, 4.449, 14.948], [-8.824, -5.004, 14.898], [-1.617, -4.177, 15.096], [-6.776, -8.661, 15.168], [-3.345, -0.605, 15.539], [-6.842, -0.069, 15.836], [-4.273, -7.712, 15.891], [-4.817, 1.383, 16.104], [-3.848, -4.856, 16.152], [-9.228, -0.53, 16.397], [-7.598, 2.351, 16.479], [-1.52, 0.767, 16.526], [-5.239, -1.705, 16.655], [-10.728, -6.11, 16.646], [-7.679, -6.9, 16.64], [-6.735, -4.275, 16.636], [-2.462, -2.498, 16.806], [-9.573, -3.29, 16.831], [-5.422, -6.091, 17.934], [-5.541, 3.377, 17.915], [-6.976, -9.08, 17.959], [-7.488, -2.208, 18.013], [-3.578, -9.798, 18.028], [-3.43, -0.299, 18.032], [-2.987, -7.168, 18.068], [-6.914, 0.314, 18.071], [-1.432, -4.281, 18.149], [-0.704, -1.385, 18.082], [-8.834, -5.262, 18.153], [-4.784, -3.532, 18.223], [-8.919, -0.628, 19.285], [-5.436, -1.346, 19.277], [-2.794, -2.417, 19.341], [-9.522, -3.173, 19.366], [-6.844, -4.343, 19.29], [-3.415, -5.133, 19.283], [-10.78, -6.212, 19.312], [-7.49, -7.011, 19.265], [-4.973, -8.172, 19.166], [-7.485, 2.489, 19.228], [-4.906, 1.325, 19.137], [-1.505, 0.632, 19.248], [-2.824, -7.158, 20.73], [-7.524, -2.291, 20.671], [-4.741, -3.37, 20.754], [-3.593, -9.885, 20.642], [-8.757, -5.244, 20.741], [-5.539, -6.12, 20.614], [-0.73, -1.441, 20.689], [-5.55, 3.387, 20.624], [-6.803, -9.075, 20.641], [-1.534, -4.223, 20.712], [-6.763, 0.438, 20.663], [-3.559, -0.368, 20.664], [-8.836, -0.557, 22.101], [-5.462, -1.29, 22.1], [-2.822, -2.421, 22.105], [-9.477, -3.184, 22.089], [-6.823, -4.357, 22.104], [-3.46, -5.092, 22.13], [-10.828, -6.247, 22.081], [-7.467, -7.019, 22.077], [-4.876, -8.172, 22.098], [-7.458, 2.503, 22.101], [-4.852, 1.37, 22.092], [-1.475, 0.59, 22.075], [-2.847, -7.17, 23.345], [-7.457, -2.264, 23.32], [-4.843, -3.366, 23.34], [-3.463, -9.874, 23.29], [-8.839, -5.286, 23.335], [-5.445, -6.072, 23.294], [-0.829, -1.514, 23.323], [-5.466, 3.461, 23.305], [-6.851, -9.119, 23.301], [-1.473, -4.148, 23.333], [-6.83, 0.412, 23.309], [-3.468, -0.351, 23.307], [-8.737, -0.454, 24.728], [-5.529, -1.333, 24.755], [-2.79, -2.396, 24.77], [-9.562, -3.226, 24.7], [-6.735, -4.328, 24.738], [-3.58, -5.094, 24.768], [-10.786, -6.229, 24.715], [-7.531, -7.058, 24.708], [-4.743, -8.122, 24.727], [-7.549, 2.434, 24.768], [-4.745, 1.393, 24.735], [-1.54, 0.544, 24.696], [-2.79, -7.095, 26.094], [-7.487, -2.266, 26.043], [-4.904, -3.368, 26.262], [-3.438, -9.891, 26.15], [-8.862, -5.298, 26.058], [-5.445, -6.083, 26.157], [-0.868, -1.544, 26.146], [-5.466, 3.437, 26.128], [-6.821, -9.085, 26.085], [-1.52, -4.145, 26.172], [-6.795, 0.394, 26.224], [-3.422, -0.379, 26.184]]}}, {"contact_face": "(001)", "contact_strains_percent": [5.0, -0.8], "area_angstrom2": 91.5, "formula": "Cu54Ga27In27P55Ti56", "electron_barrier_eV": 0.89, "hole_barrier_eV": 0.84, "interface_energy_J_per_m2": -0.34, "rough_electron_barriers_at_the_semiconductors_upper_and_lower_faces_from_the_field_in_its_middle_eV": [0.75, 1.04], "depth_of_the_deepest_atom_whose_bonding_differs_from_the_bulks_angstrom": 3.7, "k_mesh": [4, 4, 1], "largest_force_eV_per_angstrom": 0.073, "relaxation_settled": true, "thickest_mixed_layer_angstrom": 1.9, "contact_atoms": 110, "contact_atoms_over_3.6_angstrom_from_the_semiconductors": 74, "structure_from_the_learned_potential": {"lattice_angstrom": [[8.004, 5.714, 0.0], [-8.004, 5.714, 0.0], [-0.072, -2.666, 43.696]], "species": ["Cu", "Cu", "Cu", "Cu", "Cu", "Cu", "Cu", "Cu", "Cu", "Ti", "Ti", "Ti", "Ti", "Ti", "Ti", "Ti", "Ti", "Ti", "Ti", "Ti", "Ti", "Ti", "Ti", "Ti", "Ti", "Ti", "Ti", "P", "P", "P", "P", "P", "P", "In", "Ti", "In", "Ga", "In", "Ga", "Ga", "P", "Ga", "In", "In", "In", "In", "P", "P", "P", "P", "Ga", "P", "Ga", "P", "Ga", "P", "Ga", "P", "P", "In", "P", "In", "P", "In", "P", "In", "Ga", "P", "Ga", "P", "Ga", "P", "Ga", "P", "P", "In", "P", "In", "P", "In", "P", "In", "Ga", "P", "Ga", "P", "Ga", "P", "Ga", "P", "P", "In", "P", "In", "P", "In", "P", "In", "Ga", "P", "Ga", "P", "Ga", "P", "Ga", "P", "P", "P", "P", "P", "In", "In", "In", "In", "Ga", "Ga", "Ga", "Ga", "P", "P", "P", "P", "P", "In", "In", "P", "In", "In", "Ti", "Ga", "Ga", "Ga", "P", "P", "P", "P", "P", "P", "Ti", "Ti", "Ti", "Ti", "Ti", "Ti", "Ti", "Ti", "Ti", "Ti", "Ti", "Ti", "Ti", "Ti", "Ti", "Ti", "Ti", "Ti", "Cu", "Cu", "Cu", "Cu", "Cu", "Cu", "Cu", "Cu", "Cu", "Cu", "Cu", "Cu", "Cu", "Cu", "Cu", "Cu", "Cu", "Cu", "Ti", "Ti", "Ti", "Ti", "Ti", "Ti", "Ti", "Ti", "Ti", "Cu", "Cu", "Cu", "Cu", "Cu", "Cu", "Cu", "Cu", "Cu", "Cu", "Cu", "Cu", "Cu", "Cu", "Cu", "Cu", "Cu", "Cu", "Ti", "Ti", "Ti", "Ti", "Ti", "Ti", "Ti", "Ti", "Ti", "Cu", "Cu", "Cu", "Cu", "Cu", "Cu", "Cu", "Cu", "Cu"], "cartesian_positions_angstrom": [[2.422, 5.649, -16.297], [-0.233, 7.542, -16.298], [-2.931, 9.427, -16.295], [-4.74, 6.843, -16.303], [-2.043, 4.902, -16.299], [0.605, 3.043, -16.289], [4.215, 8.105, -16.252], [6.85, 6.201, -16.249], [1.472, 10.078, -16.247], [2.835, 3.381, -15.004], [-2.498, 7.19, -15.003], [0.199, 5.271, -14.949], [-4.273, 4.634, -14.9], [1.99, 7.854, -14.882], [-1.568, 2.685, -14.868], [4.617, 5.879, -14.851], [-6.939, 6.568, -14.839], [-0.755, 9.745, -14.823], [-0.295, 7.489, -13.457], [-2.015, 4.953, -13.323], [-4.612, 6.886, -13.284], [2.36, 5.528, -13.259], [4.26, 8.136, -13.168], [-3.102, 9.315, -13.136], [1.501, 10.15, -13.15], [0.697, 3.164, -13.129], [6.849, 6.168, -12.945], [-1.524, 2.802, -12.313], [-4.166, 4.722, -12.276], [4.497, 5.838, -12.226], [-6.779, 6.691, -12.238], [0.089, 5.493, -12.218], [-0.83, 9.423, -12.165], [1.896, 7.943, -11.638], [-2.134, 7.03, -11.357], [3.094, 2.654, -10.834], [5.674, 7.262, -10.422], [-0.218, 11.273, -10.207], [-3.479, 5.745, -9.715], [-0.4, 5.849, -9.666], [1.824, 6.761, -9.526], [3.871, 5.652, -9.642], [-1.971, 8.262, -8.351], [2.021, 2.755, -8.178], [-2.008, 2.757, -8.082], [1.972, 8.654, -7.909], [-0.075, 10.072, -7.985], [-0.024, 4.301, -7.926], [-3.991, 4.385, -7.933], [4.11, 4.235, -7.828], [-4.002, 5.714, -6.003], [2.001, 7.021, -6.003], [8.004, 5.714, -6.003], [-2.001, 7.021, -6.003], [0.0, 5.714, -6.003], [6.003, 7.021, -6.003], [4.002, 5.714, -6.003], [-6.003, 7.021, -6.003], [-4.002, 4.406, -4.002], [2.001, 8.57, -4.002], [0.0, 10.119, -4.002], [-2.001, 8.57, -4.002], [0.0, 4.406, -4.002], [-2.001, 2.857, -4.002], [4.002, 4.406, -4.002], [2.001, 2.857, -4.002], [-4.002, 5.714, -2.001], [2.001, 7.021, -2.001], [8.004, 5.714, -2.001], [-2.001, 7.021, -2.001], [0.0, 5.714, -2.001], [6.003, 7.021, -2.001], [4.002, 5.714, -2.001], [-6.003, 7.021, -2.001], [-4.002, 4.406, 0.0], [2.001, 8.57, 0.0], [0.0, 10.119, 0.0], [-2.001, 8.57, 0.0], [0.0, 4.406, 0.0], [-2.001, 2.857, 0.0], [4.002, 4.406, 0.0], [2.001, 2.857, 0.0], [-4.002, 5.714, 2.001], [2.001, 7.021, 2.001], [8.004, 5.714, 2.001], [-2.001, 7.021, 2.001], [0.0, 5.714, 2.001], [6.003, 7.021, 2.001], [4.002, 5.714, 2.001], [-6.003, 7.021, 2.001], [-4.002, 4.406, 4.002], [2.001, 8.57, 4.002], [0.0, 10.119, 4.002], [-2.001, 8.57, 4.002], [0.0, 4.406, 4.002], [-2.001, 2.857, 4.002], [4.002, 4.406, 4.002], [2.001, 2.857, 4.002], [-4.002, 5.714, 6.003], [2.001, 7.021, 6.003], [8.004, 5.714, 6.003], [-2.001, 7.021, 6.003], [0.0, 5.714, 6.003], [6.003, 7.021, 6.003], [4.002, 5.714, 6.003], [-6.003, 7.021, 6.003], [-3.998, 4.379, 7.974], [3.98, 4.404, 7.981], [0.0, 10.126, 7.966], [0.006, 4.413, 8.01], [-2.021, 8.588, 7.995], [2.002, 8.545, 8.034], [2.01, 2.811, 8.032], [-1.996, 2.825, 8.047], [0.048, 11.496, 9.883], [-3.942, 5.609, 9.991], [-0.034, 5.83, 9.951], [3.879, 5.516, 10.063], [-2.049, 7.096, 10.051], [1.995, 7.044, 10.099], [-5.908, 6.994, 10.119], [5.889, 6.935, 10.211], [-0.084, 4.246, 11.644], [2.386, 3.414, 11.614], [-2.66, 3.532, 11.623], [-0.091, 10.206, 11.81], [-2.496, 8.795, 11.969], [2.192, 8.774, 12.049], [5.945, 6.073, 12.656], [-0.42, 5.123, 13.748], [-7.575, 5.864, 13.777], [-2.888, 6.643, 13.796], [-2.116, 2.366, 14.184], [2.294, 2.839, 14.21], [4.142, 5.48, 14.272], [1.333, 7.239, 14.307], [-4.76, 4.224, 14.389], [-1.115, 9.44, 14.602], [-3.416, 8.938, 15.052], [0.096, 2.562, 15.165], [-5.261, 6.375, 15.185], [3.64, 7.679, 15.161], [1.917, 5.066, 15.189], [-2.56, 4.538, 15.238], [-0.815, 7.165, 15.36], [1.084, 9.482, 15.367], [6.298, 5.874, 15.385], [2.33, 2.873, 16.843], [-0.322, 4.811, 16.88], [-3.03, 6.77, 16.902], [-2.114, 2.36, 16.904], [4.085, 5.455, 16.892], [1.462, 7.283, 16.937], [-4.744, 4.187, 16.955], [-7.429, 6.094, 16.967], [-1.241, 9.295, 17.06], [0.115, 2.602, 18.282], [1.902, 5.061, 18.282], [3.678, 7.662, 18.297], [-2.525, 4.585, 18.295], [-5.222, 6.404, 18.298], [-3.502, 8.971, 18.303], [6.302, 5.866, 18.309], [-0.792, 7.028, 18.313], [1.043, 9.537, 18.333], [-3.015, 6.77, 19.555], [-1.236, 9.302, 19.605], [-7.457, 6.066, 19.559], [-0.314, 4.821, 19.546], [1.451, 7.308, 19.564], [-4.745, 4.185, 19.575], [2.32, 2.884, 19.545], [4.103, 5.465, 19.556], [-2.125, 2.354, 19.556], [-2.545, 4.545, 20.893], [-0.78, 7.054, 20.892], [1.006, 9.566, 20.897], [0.103, 2.593, 20.875], [1.894, 5.12, 20.885], [3.667, 7.682, 20.887], [-5.232, 6.399, 20.887], [-3.463, 8.965, 20.892], [6.323, 5.806, 20.896], [-3.01, 6.754, 22.235], [-1.232, 9.282, 22.24], [-7.453, 6.086, 22.228], [-0.318, 4.825, 22.229], [1.448, 7.347, 22.238], [-4.771, 4.186, 22.237], [2.326, 2.911, 22.233], [4.111, 5.467, 22.237], [-2.122, 2.312, 22.233], [-2.552, 4.526, 23.477], [-0.782, 7.055, 23.479], [0.995, 9.584, 23.482], [0.105, 2.602, 23.47], [1.903, 5.154, 23.482], [3.658, 7.676, 23.484], [-5.231, 6.415, 23.476], [-3.453, 8.966, 23.484], [6.331, 5.784, 23.481], [-3.008, 6.736, 24.824], [-1.229, 9.268, 24.835], [-7.457, 6.102, 24.819], [-0.324, 4.834, 24.815], [1.432, 7.378, 24.842], [-4.788, 4.188, 24.823], [2.332, 2.94, 24.825], [4.117, 5.463, 24.839], [-2.122, 2.284, 24.824], [-2.547, 4.506, 26.123], [-0.788, 7.053, 26.165], [0.978, 9.606, 26.167], [0.109, 2.617, 26.134], [1.908, 5.192, 26.168], [3.65, 7.661, 26.16], [-5.237, 6.428, 26.127], [-3.437, 8.962, 26.166], [6.34, 5.751, 26.16]]}, "structure_relaxed_in_r2scan": {"lattice_angstrom": [[8.004, 5.714, 0.0], [-8.004, 5.714, 0.0], [-0.027, -2.634, 43.725]], "species": ["Cu", "Cu", "Cu", "Cu", "Cu", "Cu", "Cu", "Cu", "Cu", "Ti", "Ti", "Ti", "Ti", "Ti", "Ti", "Ti", "Ti", "Ti", "Ti", "Ti", "Ti", "Ti", "Ti", "Ti", "Ti", "Ti", "Ti", "P", "P", "P", "P", "P", "P", "In", "Ti", "In", "Ga", "In", "Ga", "Ga", "P", "Ga", "In", "In", "In", "In", "P", "P", "P", "P", "Ga", "P", "Ga", "P", "Ga", "P", "Ga", "P", "P", "In", "P", "In", "P", "In", "P", "In", "Ga", "P", "Ga", "P", "Ga", "P", "Ga", "P", "P", "In", "P", "In", "P", "In", "P", "In", "Ga", "P", "Ga", "P", "Ga", "P", "Ga", "P", "P", "In", "P", "In", "P", "In", "P", "In", "Ga", "P", "Ga", "P", "Ga", "P", "Ga", "P", "P", "P", "P", "P", "In", "In", "In", "In", "Ga", "Ga", "Ga", "Ga", "P", "P", "P", "P", "P", "In", "In", "P", "In", "In", "Ti", "Ga", "Ga", "Ga", "P", "P", "P", "P", "P", "P", "Ti", "Ti", "Ti", "Ti", "Ti", "Ti", "Ti", "Ti", "Ti", "Ti", "Ti", "Ti", "Ti", "Ti", "Ti", "Ti", "Ti", "Ti", "Cu", "Cu", "Cu", "Cu", "Cu", "Cu", "Cu", "Cu", "Cu", "Cu", "Cu", "Cu", "Cu", "Cu", "Cu", "Cu", "Cu", "Cu", "Ti", "Ti", "Ti", "Ti", "Ti", "Ti", "Ti", "Ti", "Ti", "Cu", "Cu", "Cu", "Cu", "Cu", "Cu", "Cu", "Cu", "Cu", "Cu", "Cu", "Cu", "Cu", "Cu", "Cu", "Cu", "Cu", "Cu", "Ti", "Ti", "Ti", "Ti", "Ti", "Ti", "Ti", "Ti", "Ti", "Cu", "Cu", "Cu", "Cu", "Cu", "Cu", "Cu", "Cu", "Cu"], "cartesian_positions_angstrom": [[2.375, 5.549, -16.287], [-0.295, 7.505, -16.294], [-2.992, 9.371, -16.301], [-4.775, 6.773, -16.283], [-2.099, 4.895, -16.261], [0.569, 3.017, -16.28], [4.202, 8.072, -16.256], [6.815, 6.224, -16.265], [1.426, 10.035, -16.245], [2.797, 3.304, -14.974], [-2.558, 7.151, -14.96], [0.137, 5.228, -14.914], [-4.324, 4.579, -14.882], [1.963, 7.789, -14.955], [-1.603, 2.682, -14.855], [4.604, 5.829, -14.869], [-6.987, 6.54, -14.832], [-0.834, 9.749, -14.859], [-0.292, 7.487, -13.499], [-2.13, 4.973, -13.17], [-4.621, 6.812, -13.224], [2.349, 5.505, -13.289], [4.23, 8.023, -13.236], [-3.132, 9.28, -13.149], [1.364, 10.09, -13.21], [0.665, 3.129, -13.106], [6.803, 6.154, -12.922], [-1.565, 2.805, -12.285], [-4.4, 4.469, -12.294], [4.458, 5.782, -12.199], [-6.807, 6.654, -12.237], [0.1, 5.507, -12.22], [-0.901, 9.451, -12.221], [1.876, 7.884, -11.689], [-1.822, 7.277, -11.2], [3.174, 2.469, -10.719], [5.779, 7.176, -10.4], [-0.14, 11.252, -10.173], [-3.33, 5.587, -10.082], [-0.364, 5.847, -9.582], [1.851, 6.822, -9.51], [3.89, 5.734, -9.566], [-1.939, 8.251, -8.339], [2.02, 2.759, -8.168], [-2.063, 2.792, -8.061], [2.03, 8.699, -7.884], [-0.059, 10.058, -7.948], [-0.028, 4.279, -7.898], [-3.974, 4.478, -8.059], [4.119, 4.232, -7.826], [-4.002, 5.714, -6.003], [2.001, 7.021, -6.003], [8.004, 5.714, -6.003], [-2.001, 7.021, -6.003], [0.0, 5.714, -6.003], [6.003, 7.021, -6.003], [4.002, 5.714, -6.003], [-6.003, 7.021, -6.003], [-4.002, 4.406, -4.002], [2.001, 8.57, -4.002], [0.0, 10.119, -4.002], [-2.001, 8.57, -4.002], [0.0, 4.406, -4.002], [-2.001, 2.857, -4.002], [4.002, 4.406, -4.002], [2.001, 2.857, -4.002], [-4.002, 5.714, -2.001], [2.001, 7.021, -2.001], [8.004, 5.714, -2.001], [-2.001, 7.021, -2.001], [0.0, 5.714, -2.001], [6.003, 7.021, -2.001], [4.002, 5.714, -2.001], [-6.003, 7.021, -2.001], [-4.002, 4.406, 0.0], [2.001, 8.57, 0.0], [0.0, 10.119, 0.0], [-2.001, 8.57, 0.0], [0.0, 4.406, 0.0], [-2.001, 2.857, 0.0], [4.002, 4.406, 0.0], [2.001, 2.857, 0.0], [-4.002, 5.714, 2.001], [2.001, 7.021, 2.001], [8.004, 5.714, 2.001], [-2.001, 7.021, 2.001], [0.0, 5.714, 2.001], [6.003, 7.021, 2.001], [4.002, 5.714, 2.001], [-6.003, 7.021, 2.001], [-4.002, 4.406, 4.002], [2.001, 8.57, 4.002], [0.0, 10.119, 4.002], [-2.001, 8.57, 4.002], [0.0, 4.406, 4.002], [-2.001, 2.857, 4.002], [4.002, 4.406, 4.002], [2.001, 2.857, 4.002], [-4.002, 5.714, 6.003], [2.001, 7.021, 6.003], [8.004, 5.714, 6.003], [-2.001, 7.021, 6.003], [0.0, 5.714, 6.003], [6.003, 7.021, 6.003], [4.002, 5.714, 6.003], [-6.003, 7.021, 6.003], [-3.986, 4.388, 7.979], [3.975, 4.403, 7.969], [0.007, 10.166, 7.982], [-0.001, 4.377, 7.982], [-2.004, 8.619, 7.976], [1.997, 8.575, 8.023], [2.018, 2.799, 8.038], [-2.007, 2.798, 8.074], [0.063, 11.523, 9.938], [-3.895, 5.709, 9.943], [-0.049, 5.788, 9.918], [3.819, 5.528, 10.056], [-1.994, 7.135, 10.016], [1.96, 7.041, 10.045], [-5.881, 7.041, 10.154], [5.86, 6.924, 10.253], [-0.134, 4.178, 11.58], [2.427, 3.521, 11.604], [-2.772, 3.555, 11.618], [0.029, 10.184, 11.832], [-2.315, 8.681, 12.066], [2.169, 8.602, 12.11], [5.931, 6.014, 12.663], [-0.454, 5.178, 13.622], [-7.584, 5.842, 13.812], [-2.904, 6.575, 13.81], [-2.091, 2.362, 14.184], [2.26, 2.797, 14.176], [4.126, 5.491, 14.265], [1.309, 7.19, 14.262], [-4.742, 4.244, 14.371], [-1.102, 9.467, 14.597], [-3.417, 8.943, 14.977], [0.087, 2.595, 15.216], [-5.263, 6.361, 15.211], [3.648, 7.692, 15.143], [1.894, 5.038, 15.17], [-2.531, 4.505, 15.287], [-0.828, 7.162, 15.347], [1.097, 9.476, 15.373], [6.279, 5.902, 15.379], [2.351, 2.881, 16.831], [-0.313, 4.808, 16.942], [-3.034, 6.774, 16.877], [-2.123, 2.358, 16.921], [4.07, 5.457, 16.886], [1.469, 7.274, 16.922], [-4.746, 4.174, 16.953], [-7.421, 6.095, 16.982], [-1.244, 9.293, 17.057], [0.124, 2.588, 18.292], [1.912, 5.057, 18.288], [3.673, 7.66, 18.29], [-2.542, 4.591, 18.303], [-5.215, 6.399, 18.295], [-3.496, 8.987, 18.297], [6.296, 5.854, 18.304], [-0.788, 7.043, 18.301], [1.034, 9.527, 18.317], [-3.01, 6.787, 19.552], [-1.233, 9.306, 19.603], [-7.452, 6.055, 19.571], [-0.316, 4.823, 19.565], [1.455, 7.293, 19.557], [-4.757, 4.174, 19.569], [2.327, 2.87, 19.541], [4.102, 5.474, 19.552], [-2.126, 2.358, 19.559], [-2.549, 4.554, 20.899], [-0.776, 7.06, 20.896], [1.006, 9.551, 20.903], [0.102, 2.588, 20.893], [1.896, 5.104, 20.894], [3.67, 7.68, 20.89], [-5.224, 6.387, 20.894], [-3.463, 8.972, 20.891], [6.328, 5.815, 20.9], [-3.008, 6.765, 22.251], [-1.238, 9.298, 22.262], [-7.444, 6.075, 22.255], [-0.323, 4.83, 22.254], [1.452, 7.328, 22.26], [-4.771, 4.171, 22.258], [2.327, 2.886, 22.254], [4.115, 5.469, 22.256], [-2.13, 2.328, 22.259], [-2.558, 4.536, 23.491], [-0.782, 7.067, 23.489], [1.0, 9.568, 23.495], [0.098, 2.598, 23.49], [1.907, 5.126, 23.492], [3.661, 7.665, 23.497], [-5.22, 6.387, 23.488], [-3.458, 8.966, 23.492], [6.335, 5.81, 23.493], [-3.004, 6.738, 24.843], [-1.227, 9.285, 24.862], [-7.449, 6.096, 24.85], [-0.327, 4.84, 24.845], [1.434, 7.363, 24.868], [-4.784, 4.165, 24.854], [2.332, 2.912, 24.851], [4.125, 5.455, 24.859], [-2.125, 2.298, 24.863], [-2.554, 4.51, 26.168], [-0.798, 7.069, 26.194], [0.993, 9.6, 26.202], [0.1, 2.619, 26.182], [1.913, 5.155, 26.177], [3.65, 7.642, 26.204], [-5.232, 6.385, 26.159], [-3.443, 8.95, 26.195], [6.348, 5.793, 26.191]]}}], "notes_on_the_results": {"notes": ["in cell 1 the two interfaces together are rich in the semiconductor's anions, as the search could choose among a face's endings and add atoms; a real contact with fewer to draw on could have another barrier", "in all of its cells the two crystals have mixed, so the interface isn't abrupt: the barrier there is that of the mixed layer found, and not of the contact's own crystal and face, and the interface energy includes the heat of that reaction, as far as this thin cell and short search let it go", "the search could add or remove atoms at the chemical potentials given, as if from a reservoir, and the interface energy includes what that gained; had the two crystals been their only source, with pure elements left over or the alloy's proportions shifted, the same cells would give −0.25 J/m², or less if those elements reacted in turn"]}, "run_times": ["structure search with the learned potential PET-MAD, 3 runs (217 to 290 atoms): 1,205 to 1,941 s each on 16 vCPUs (AMD EPYC).", "r²SCAN relaxation in our DFT code, 3 runs (217 to 290 atoms): 297 to 466 s each on 60 vCPUs (AMD EPYC, Intel Xeon).", "r²SCAN single point in our DFT code (217 atoms): 578 s on 60 vCPUs (AMD EPYC).", "r²SCAN single point in our DFT code, 2 runs (219 to 290 atoms): 346 to 607 s each on 60 vCPUs (Intel Xeon)."]}